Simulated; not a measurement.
{"formula": "Ag2PO3F", "space_group": "C2/c", "property": "point defect", "of": {"defect": "interstitial Ag"}, "method": {"name": "r²SCAN supercell at one k-point, searched from several starting structures in PBEsol, relaxed in VASP, given its energies by single points in our DFT code, corrected for its size, and set against HSE06's band edges", "program": "VASP 6.6.1 for the supercells' structures, with our DFT code for their energies, our DFT code for the band edges and the permittivity, and pydefect 0.10.1 for the correction", "known_error": "This sort of defect wasn't checked systematically, but donors' levels deeper than 0.1 eV were 0.4 eV from measured ones on average, and anion vacancies' 0.6 eV; formation energies were 0.5 eV off for Schottky and Frenkel pairs, nearly all in halides, and a like calculation of neutral oxygen vacancies was 0.8 eV off. All those tests but the oxygen vacancies' had VASP's energies for the supercells, and not our DFT code's. The cells weren't relaxed again in our DFT code, which would usually change the energies only slightly."}, "notes": ["Charges from +3 to −1 were calculated, in a supercell of 112 atoms whose images lie 10.8 Å apart. There, at one mean-value k-point, away from Γ, VASP relaxed ten defect structures with PBEsol, and then, with r²SCAN, the best at each charge that the defect held. A relaxation stops, often at its first step in the second functional, once it is predicted to gain under 4 meV more in the first or 8 meV in the second, and that gain is counted. One that runs out of steps may have up to 50 meV left. The size correction (after Kumagai and Oba) uses a static permittivity of 7.5 to 9.1 by axis.", "Where Ag has a partly filled d or f shell, its levels are less sure, since r²SCAN misplaces such a shell.", "Only its likeliest places were calculated, so a lower one may have been missed. Only the nearest neighbours are listed, so longer bonds may be left out. HSE06 often makes so wide a gap too narrow, by a few tenths of an eV or, in the widest, by over 2 eV, so levels may lie further from one edge or both than is given, and one just inside the true gap may be missed. The edges' error also passes into the formation energies of charged states, and of those with a shallow or localised carrier.", "The remaining notes are on the crystal's structure and ground state.", "r²SCAN puts Cu's and Ag's filled d levels too high, so such a compound's gap is typically 0.8 to 1.5 eV too narrow, and can close."], "caution": "Some of these results are doubtful; see the notes after them.", "values": {"host_band_gap_eV": 2.67, "stable_charges": [1, -1], "further_charges_may_be_stable": true, "transition_levels": [{"charges": "+1/-1", "above_valence_band_eV": 2.11, "below_conduction_band_eV": 0.56}], "formation_energy_with_fermi_level_at_valence_band_top_eV": {"+1": -0.43, "-1": 3.8}, "formation_energy_with_fermi_level_in_mid_gap_eV": 0.91, "growth_for_these_energies": {"favours_the_defect": "most", "chemical_potentials_from_elements_at_0_K_eV": {"Ag": 0.0}, "in_equilibrium_with": ["elemental Ag"]}, "opposite_growth": {"chemical_potentials_from_elements_at_0_K_eV": {"Ag": -0.12}, "in_equilibrium_with": ["O₂ gas at 1000 K and 1 bar", "solid Ag₃PO₄ (structure by analogy)", "solid AgPO₃ from the Materials Project"], "adds_to_formation_energy_eV": 0.12}}, "structure": {"cell": {"a": 9.35, "b": 5.446, "c": 14.825, "beta": 84.83}, "sites": [["Ag", "4a", 0, 0, 0], ["Ag", "4e", 0, 0.0336, 0.25], ["Ag", "8f", 0.1255, 0.4466, 0.6768], ["P", "8f", 0.1947, 0.4506, 0.883], ["O", "8f", 0.0802, 0.2547, 0.8751], ["O", "8f", 0.1539, 0.1491, 0.1146], ["O", "8f", 0.1839, 0.3364, 0.3176], ["F", "8f", 0.1571, 0.4339, 0.4805]], "relaxed_in": "r²SCAN", "starting_structure": "a measured one from the Crystallography Open Database"}, "ground_state": {"method": "r²SCAN", "program": "our DFT code", "energy_above_hull_meV_per_atom": 4, "magnetic_order": "none"}, "notes_on_the_results": {"notes": ["Aligned by the mean electrostatic potential, HSE06's valence-band top lies 0.93 eV below r²SCAN's, and its conduction-band bottom 0.41 eV above r²SCAN's, whose gap is 1.33 eV with the supercell's settings. Unless it is said below, a deep level stays put while those edges move, so its depth changes by that edge's shift.", "The formation energies and levels are from single points in our DFT code with r²SCAN, at the same k-point, on the structures that VASP relaxed: the perfect cell's and the defect's at charges of +1, 0 and −1. The elements' energies are our DFT code's too, as the chemical potentials are. The structures, the spins, the orbitals that decide which states count and the trapped electron's binding are VASP's. So are r²SCAN's own gap and band edges above.", "The level (+1/−1) is where those two charges cross, but the charge 0 may be stable between them, since the search for a trapped electron found only one that has at most a quarter of its orbital on any one atom, and whose depth this method can't give. The charge of −1 may not be stable at all, since the state at a charge of 0 may lie lower.", "At a charge of +1, it has 3 O at 2.09 to 2.49 Å, and one Ag atom has moved 0.8 Å away from it. At a charge of −1, it has 3 O at 2.32 to 2.51 Å and 2 Ag at 2.61 to 2.76 Å, and one Ag atom has moved 1.4 Å away from it.", "These energies put the crystal 4 meV per atom above its competing phases of other formulas, which is within the functional's error, so it is taken as level with them, which narrows the chemical potentials' range or fixes them.", "These further numbers aren't settled. A state at a charge of 0 isn't counted, since a carrier might trap itself more deeply. If it is counted, then by r²SCAN's own states, at +1, 0 and −1, the metastable (+1/0) lies 0.42 eV below the conduction-band bottom. At a charge of 0 the search for a trapped electron found one that is bound by 0.76 eV, but only 15% of it lies on its leading atom. The distortion that traps the electron costs 0.91 eV, so that its light would peak at 1.01 eV.", "F₂ and O₂ are taken as no richer than at 1000 K and 1 bar, and all else is at 0 K. With the Fermi level less than 0.43 eV above the valence-band top its energy is below zero, so it would form until it had pushed the Fermi level back."]}, "run_times": {"this_property": ["Our DFT code, r²SCAN single point (28 atoms, 24 k-points): 15 s on 4 vCPUs (AMD EPYC).", "Our DFT code, HSE06 single point with band energies (28 atoms, 42 k-points, bands at 2 k-points): 7.6 min on 16 vCPUs (AMD EPYC).", "Our DFT code, r²SCAN single point with band energies (28 atoms, 54 k-points, bands at 4 k-points): 11 s on 16 vCPUs (AMD EPYC).", "Our DFT code, r²SCAN DFPT Γ-point phonons, permittivity and Born charges with their ground state (28 atoms, 72 k-points, further k-points of its own for the field's response): 6.0 min on 16 vCPUs (AMD EPYC).", "pydefect, finite-size charge corrections, 16 runs: 2 to 6 s each on 4 vCPUs (AMD EPYC), summing to 45 s.", "Our DFT code, r²SCAN single point, 4 runs (1 k-point): from 1.9 min (112 atoms) to 3.3 min (113 atoms, spin-polarised) on 4 vCPUs (Intel Xeon), summing to 11 min.", "Its runs, timed or not, include those on the perfect crystal, and any on an element, but not those behind its hull of competing phases."]}}